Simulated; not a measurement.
{"formula": "Ca3Si8P14", "space_group": "P2_1/c", "property": "point defect", "of": {"defect": "Si vacancy", "site": ["Si", "4e", 0.0834, 0.1872, 0.4632]}, "method": {"name": "r²SCAN supercell at one k-point, searched from several starting structures in PBEsol, corrected for its size, and set against HSE06's band edges", "program": "VASP 6.6.1, with our DFT code for the band edges and the permittivity, and pydefect 0.10.1 for the correction", "known_error": "This sort of defect wasn't checked systematically, but donors' levels deeper than 0.1 eV were 0.4 eV from measured ones on average, and anion vacancies' 0.6 eV; formation energies were 0.5 eV off for Schottky and Frenkel pairs, nearly all in halides, and a like calculation of neutral oxygen vacancies was 0.8 eV off."}, "notes": ["The remaining notes are on the crystal's structure and ground state.", "The gap in r²SCAN is typically 20 to 30% too narrow, by our tests."], "structure": {"cell": {"a": 12.176, "b": 13.566, "c": 6.248, "beta": 90.85}, "sites": [["Ca", "2a", 0, 0, 0], ["Ca", "4e", 0.3322, 0.1542, 0.8254], ["Si", "4e", 0.0834, 0.1872, 0.4632], ["Si", "4e", 0.111, 0.6859, 0.0417], ["Si", "4e", 0.3476, 0.5467, 0.8833], ["Si", "4e", 0.3499, 0.6879, 0.3829], ["P", "4e", 0.141, 0.0537, 0.6422], ["P", "4e", 0.1458, 0.1786, 0.129], ["P", "4e", 0.1628, 0.5471, 0.8732], ["P", "4e", 0.167, 0.6736, 0.3871], ["P", "4e", 0.4088, 0.1031, 0.2876], ["P", "4e", 0.4174, 0.5535, 0.2241], ["P", "4e", 0.4244, 0.6795, 0.7165]], "relaxed_in": "r²SCAN", "starting_structure": "a calculated one from the Materials Project"}, "values": {"host_band_gap_eV": 1.53, "stable_charges": [1, 0], "further_charges_may_be_stable": true, "transition_levels": [{"charges": "+1/0", "above_valence_band_eV": 0.15, "below_conduction_band_eV": 1.37}], "formation_energy_with_fermi_level_at_valence_band_top_eV": {"+2": 1.0, "+1": 0.73, "0": 0.89, "-2": 4.48}, "formation_energy_with_fermi_level_in_mid_gap_eV": 0.89, "growth_for_these_energies": {"favours_the_defect": "most", "chemical_potentials_from_elements_at_0_K_eV": {"Si": -0.37}, "in_equilibrium_with": ["solid SiP₂ from the Materials Project", "solid CaP₃ from the Materials Project"]}, "opposite_growth": {"chemical_potentials_from_elements_at_0_K_eV": {"Si": -0.19}, "in_equilibrium_with": ["solid SiP from the Materials Project", "solid Ca₃Si₂P₄ from the Materials Project"], "adds_to_formation_energy_eV": 0.18}, "unpaired_electrons": {"+1": 1, "0": 0}, "capture_of_a_carrier": {"charge_before": 1, "captures": "electron", "zero_phonon_line_eV": 1.37, "relaxation_energy_eV": 0.25, "mean_phonon_energy_meV": 35, "huang_rhys_factor": 7.0, "classical_barrier_to_nonradiative_capture_eV": 1.29, "emission_peak_if_radiative_eV": 1.13, "emission_width_at_300_K_eV": 0.28}}, "ground_state": {"method": "r²SCAN", "program": "our DFT code", "energy_above_hull_meV_per_atom": 0, "magnetic_order": "none"}, "notes_on_the_results": {"notes": ["Charges from +2 to −2 were calculated, in a supercell of 100 atoms whose images lie 12.5 Å apart. There, at one mean-value k-point, away from Γ, VASP relaxed 18 defect structures with PBEsol, and then, with r²SCAN, the best at each charge that the defect held. A relaxation stops, often at its first step in the second functional, once it is predicted to gain under 4 meV more in the first or 8 meV in the second, and that gain is counted. One that runs out of steps may have up to 50 meV left. The size correction (after Kumagai and Oba) uses a static permittivity of 13.0 to 14.6 by axis. Of three sites it is on the one that is lowest at a charge of 0, by 1.16 and 1.63 eV in PBEsol. Its other charges were started only there, and on another site its levels may differ. Of the four sites that Si has, only three were calculated.", "Aligned by the mean electrostatic potential, HSE06's valence-band top lies 0.27 eV below r²SCAN's, and its conduction-band bottom 0.12 eV above r²SCAN's, whose gap is 1.13 eV with the supercell's settings. Unless it is said below, a deep level stays put while those edges move, so its depth changes by that edge's shift.", "No negative state was found to be stable in the gap (though the crossing (0/−2) lies only 0.27 eV inside the conduction band).", "At a charge of 0, one P atom nearby moves 2.2 Å, into the empty site, and then has 2 P at 2.20 Å and 1 Si at 2.30 Å. At a charge of +1, with one unpaired electron and 69% of the atoms' spin on three P, one P atom nearby moves 2.2 Å, into the empty site, and then has 2 P at 2.16 Å and 1 Si at 2.31 Å.", "At a charge of −2 it or the atoms near it can rearrange, but the best such structure that was found misses being stable by 0.54 eV where it comes nearest: one P atom nearby moves 2.1 Å, into the empty site, and then has 2 P at 2.19 Å.", "At a charge of +1 the defect can capture an electron from the conduction-band bottom, which frees 1.37 eV. The atoms then move, by 2.9 amu^½ Å in mass-weighted distance, and give 0.25 eV to phonons, so the emission peaks at 1.13 eV. Of that relaxation, 0.05 eV is the correction for the cell's size, mostly for the ions' polarisation beyond it. The motion and its forces are only those within the cell. By the forces that set off that motion, the phonons' mean energy is 35 meV, and so the Huang–Rhys factor is 7.0. That makes the band 0.22 eV wide at half its height in the cold, and 0.28 eV at 300 K. The two states' parabolas cross 1.3 eV up, which is the classical barrier to capture without light. Any error in HSE06's gap passes into these energies. Stiff modes rule the phonons' mean energy, so the Huang–Rhys factor is a lower bound. In our tests in GaN, this method's emission peaks were 0.15 to 0.9 eV too low.", "Two or more of the vacancy's holes can bond the anions around it in many ways, and the search began from few of those. In our tests on cations' vacancies a wider one lowered some states by over 1 eV, and changed the stable charges of 25 of 38, mostly by adding a positive one low in the gap. So at the charges that hold that many holes the energy may be too high, and a stable charge or a level may be missing or wrong. A separate search, for the crystal's doping limits, found this defect lower, with a formation energy at the valence-band top of 5.28 eV at a charge of −3 and 6.69 eV at −4, though perhaps on another site. So a stable charge or a level may be missing or wrong here.", "At a charge of +2, where it isn't stable, the last carriers may be the band's own, which only so small a cell holds near the defect. The level (+1/0) lies inside r²SCAN's own valence band, and would leave the gap if it moved with that edge to HSE06's. At a charge of 0 and +1 it has in effect become P on Si's site beside a vacancy of P. No barrier to that change was calculated, so a plain vacancy may persist, with other levels. Only the nearest neighbours are listed, so longer bonds may be left out."]}, "run_times": {"this_property": ["Our DFT code, r²SCAN single point (50 atoms, 12 k-points): 9 s on 16 vCPUs (AMD EPYC).", "Our DFT code, HSE06 single point with band energies (50 atoms, 6 k-points, bands at 4 k-points): 3.7 min on 32 vCPUs (AMD EPYC).", "Our DFT code, r²SCAN single point with band energies (50 atoms, 45 k-points, bands at 4 k-points): 20 s on 16 vCPUs (AMD EPYC).", "Our DFT code, r²SCAN DFPT Γ-point phonons, permittivity and Born charges with their ground state (50 atoms, 20 k-points, further k-points of its own for the field's response): 7.1 min on 16 vCPUs (AMD EPYC).", "pydefect, finite-size charge corrections, 17 runs: 2 to 3 s each on 4 vCPUs (AMD EPYC), summing to 35 s.", "Its runs, timed or not, include those on the perfect crystal, and any on an element, but not those behind its hull of competing phases."]}}